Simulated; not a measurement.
{"formula": "AgAsF6", "space_group": "Fm-3m", "property": "phonon spectrum", "method": {"name": "harmonic phonons by finite displacements in r²SCAN", "program": "Our DFT code for the forces and phonopy 4.13 for the interpolation, with our own scripts for the force constants and sums", "known_error": "In our tests of r²SCAN, 11 of 136 crystals with a measured structure had an imaginary mode, and in 7 crystals whose lowest mode was at 20i to 73i cm⁻¹, VASP's lay within 9 cm⁻¹ of it."}, "notes": ["The force constants are from frozen waves at 6 distinct wavevectors, on a superlattice that is at least 16 Å across.", "The LO–TO splitting is from Born charges and ε∞ found by perturbation theory in our DFT code with r²SCAN.", "The optical frequencies at Γ are without the shift of the longitudinal modes.", "The zone's boundary is listed only where a wave doubles the cell.", "The dispersion's lines are in the reciprocal axes of the conventional cell, and run from Γ up to the wave that doubles the primitive cell. A point with * is interpolated, which is least sure for the lowest branches, and can make a real mode imaginary. At ζ = 0 the longitudinal modes have their shift for that direction.", "A negative frequency is an imaginary one.", "The remaining notes are on the crystal's structure and ground state.", "r²SCAN puts Cu's and Ag's filled d levels too high, so such a compound's gap is typically 1 to 2 eV too narrow, and can close."], "caution": "Some of these results are doubtful; see the notes after them.", "values": {"has_imaginary_modes": true, "most_imaginary_frequency_cm-1": -44, "most_imaginary_at": "Γ", "highest_frequency_cm-1": 714, "optical_frequencies_at_gamma_cm-1": [-44, -44, -44, 104, 104, 104, 218, 218, 218, 341, 341, 341, 368, 368, 368, 540, 540, 648, 661, 661, 661], "highest_longitudinal_frequency_at_gamma_cm-1": 714, "frequencies_at_zone_boundary_cm-1": {"X": [-44, -32, -32, 11, 11, 25, 108, 108, 112, 219, 219, 219, 338, 338, 342, 373, 373, 385, 540, 595, 643, 665, 665, 674], "L": [-40, -37, -37, 55, 55, 84, 88, 88, 102, 217, 220, 220, 339, 339, 342, 369, 369, 388, 556, 556, 646, 652, 652, 714]}, "dispersion_cm-1": {"(ζ, 0, 0)": {"ζ = 0": [-44, -44, -44, 0, 0, 0, 104, 104, 126, 218, 218, 218, 341, 341, 341, 368, 368, 387, 541, 541, 648, 661, 661, 714], "ζ = 1/4*": [-44, -42, -42, 5, 5, 41, 105, 105, 118, 218, 218, 218, 340, 340, 341, 369, 369, 386, 540, 547, 648, 662, 662, 709], "ζ = 1/2": [-44, -38, -38, 8, 8, 72, 97, 106, 106, 219, 219, 219, 339, 339, 341, 371, 371, 385, 540, 565, 646, 663, 663, 697], "ζ = 3/4*": [-44, -34, -34, 10, 10, 51, 105, 107, 107, 219, 219, 219, 339, 339, 342, 373, 373, 385, 540, 585, 644, 665, 665, 682], "ζ = 1": [-44, -32, -32, 11, 11, 25, 108, 108, 112, 219, 219, 219, 338, 338, 342, 373, 373, 385, 540, 595, 643, 665, 665, 674]}, "(ζ, ζ, 0)": {"ζ = 0": [-44, -44, -44, 0, 0, 0, 104, 104, 126, 218, 218, 218, 341, 341, 341, 368, 368, 387, 541, 541, 648, 661, 661, 714], "ζ = 1/4*": [-42, -42, -41, 7, 35, 47, 98, 105, 118, 218, 218, 219, 340, 341, 341, 367, 370, 386, 544, 548, 647, 656, 662, 711], "ζ = 1/2": [-39, -38, -37, 15, 55, 77, 88, 98, 108, 218, 219, 220, 339, 340, 340, 369, 375, 384, 556, 556, 646, 652, 666, 702], "ζ = 3/4*": [-41, -34, -33, 22, 36, 49, 101, 104, 111, 219, 219, 220, 339, 339, 341, 372, 378, 382, 547, 577, 644, 659, 671, 682], "ζ = 1": [-44, -32, -32, 11, 11, 25, 108, 108, 112, 219, 219, 219, 338, 338, 342, 373, 373, 385, 540, 595, 643, 665, 665, 674]}, "(ζ, ζ, ζ)": {"ζ = 0": [-44, -44, -44, 0, 0, 0, 104, 104, 126, 218, 218, 218, 341, 341, 341, 368, 368, 387, 541, 541, 648, 661, 661, 714], "ζ = 1/8*": [-43, -43, -43, 18, 18, 27, 103, 103, 124, 218, 218, 218, 341, 341, 341, 368, 368, 387, 543, 543, 648, 660, 660, 714], "ζ = 1/4*": [-41, -41, -41, 35, 35, 52, 98, 98, 118, 218, 219, 219, 340, 340, 342, 368, 368, 387, 548, 548, 647, 657, 657, 714], "ζ = 3/8*": [-40, -38, -38, 49, 49, 73, 92, 92, 109, 217, 219, 219, 340, 340, 342, 369, 369, 388, 554, 554, 647, 653, 653, 714], "ζ = 1/2": [-40, -37, -37, 55, 55, 84, 88, 88, 102, 217, 220, 220, 339, 339, 342, 369, 369, 388, 556, 556, 646, 652, 652, 714]}}, "density_of_states": {"bin_width_cm-1": 40, "percent_of_modes": [6, 7, 12, 0, 0, 12, 0, 0, 12, 12, 0, 0, 0, 6, 3, 0, 13, 4], "percent_imaginary": 12.5}, "mean_frequency_cm-1": null, "zero_point_energy_meV_per_atom": null, "vibrational_entropy_J_per_K_mol_atoms": null, "isochoric_heat_capacity_J_per_K_mol_atoms": null}, "structure": {"cell": {"a": 8.34}, "sites": [["Ag", "4a", 0, 0, 0], ["As", "4b", 0.5, 0.5, 0.5], ["F", "24e", 0.291, 0, 0]], "relaxed_in": "r²SCAN", "starting_structure": "a calculated one from the Materials Project"}, "ground_state": {"method": "r²SCAN", "program": "our DFT code", "energy_above_hull_meV_per_atom": 25, "magnetic_order": "none"}, "notes_on_the_results": {"notes": ["There are imaginary modes at 6 of the 6 wavevectors that were calculated. The lowest calculated mode is 44i cm⁻¹ at Γ. It has 100% of its kinetic energy on F. F moves furthest. So the crystal would distort at 0 K, unless zero-point motion prevents it. Heat can make such a structure stable, which harmonic phonons can't show.", "The sums over the modes don't count as values, since they need every mode to be real. With every imaginary mode, which is 12.5% of all, taken as a real one of the same size, the sums over the zone give a mean frequency of 297 cm⁻¹, a zero-point energy of 55.2 meV per atom, and at 298 K an entropy of 30.3 and a heat capacity of 20.1 J/(K·mol of atoms). The lowest gap in the spectrum runs from 126 to 217 cm⁻¹.", "The remaining notes are on the crystal's structure and ground state.", "The crystal lies 25 meV per atom above another structure of this formula, one from Alexandria in space group R-3."]}, "run_times": {"this_property": ["Our DFT code, r²SCAN single point, 12 runs: from 6 s (8 atoms, 128 k-points) to 37 s (16 atoms, 64 k-points) on 4 vCPUs (Intel Xeon), summing to 5.7 min.", "Our DFT code, r²SCAN single point, 10 runs (32 atoms, 32 k-points): 21 to 41 s each on 16 vCPUs, summing to 4.7 min.", "Our DFT code, r²SCAN DFPT permittivity and Born charges with their ground state (8 atoms, 5×5×5 k-mesh, further k-points of its own for the field's response): 21 s on 4 vCPUs (Intel Xeon).", "phonopy, phonon spectrum and thermal properties from given force constants (8 atoms): 3 s on 4 vCPUs (AMD EPYC).", "phonopy, phonon density of states from given force constants (8 atoms): 3 s on 4 vCPUs (AMD EPYC).", "phonopy, phonon dispersion from given force constants (8 atoms): 2 s on 4 vCPUs (AMD EPYC).", "Together these used 99 vCPU-minutes."]}}